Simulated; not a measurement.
{"formula": "Pr2SiO4Te", "space_group": "Pbcm", "property": "electric field gradients and quadrupole couplings", "method": {"name": "r²SCAN", "program": "our DFT code", "known_error": "In our tests on 74 crystals, 83 quadrupole couplings of various elements lay typically 10% from the measured ones, and within 25% four times in five, though small ones can be far off."}, "notes": ["The gradients are for atoms at rest. Vzz is the tensor's principal value of largest size. A coupling is the size of eQVzz/h, for the isotope's tabulated quadrupole moment Q (Stone, IAEA, INDC(NDS)-0833, 2021). A site's number counts its element's sites in the structure's order.", "Spin–orbit coupling is left out, which can move the gradients at and beside Te. In our tests it moved some heavy elements' by next to nothing, and Bi's in Bi₂Se₃ by over half.", "Any hyperfine field from the 4f moments of Pr is left out.", "The remaining notes are on the crystal's structure and ground state.", "Pr is calculated as trivalent, with its 4f electrons held in the core, so their moment and levels are left out. Its PAW file is pslibrary's, regenerated with an added f projector that was set by agreement with VASP.", "Pr's filled 4f level can really lie above the anions' bands, and narrow the gap greatly.", "The gap in r²SCAN is usually too narrow, unless a real 4f level lies inside it.", "The ground state's values with spin–orbit coupling are our DFT code's without it, plus the changes that VASP finds in r²SCAN, since our DFT code can't add it with our PAW files that hold 4f electrons in the core."], "structure": {"cell": {"a": 6.373, "b": 7.293, "c": 11.302}, "sites": [["Pr", "4c", 0.1115, 0.25, 0], ["Pr", "4d", 0.3877, 0.5405, 0.25], ["Si", "4c", 0.6127, 0.25, 0], ["O", "8e", 0.234, 0.5794, 0.0356], ["O", "8e", 0.453, 0.2289, 0.614], ["Te", "4d", 0.0976, 0.9259, 0.25]], "relaxed_in": "r²SCAN", "starting_structure": "a measured one from the Crystallography Open Database"}, "values": {"sites": {"Pr1": {"Vzz_1e21_V_per_m2": null}, "Pr2": {"Vzz_1e21_V_per_m2": null}, "Si": {"Vzz_1e21_V_per_m2": 2.28, "asymmetry": 0.11}, "O1": {"Vzz_1e21_V_per_m2": 4.28, "asymmetry": 0.08, "Vzz_axis": "towards a neighbouring Si", "isotope": "17O", "quadrupole_coupling_size_MHz": 2.65, "highest_NQR_line_MHz": 0.794}, "O2": {"Vzz_1e21_V_per_m2": 4.13, "asymmetry": 0.26, "Vzz_axis": "towards a neighbouring Si", "isotope": "17O", "quadrupole_coupling_size_MHz": 2.56, "highest_NQR_line_MHz": 0.758}, "Te": {"Vzz_1e21_V_per_m2": 6.49, "asymmetry": 0.03}}}, "ground_state": {"method": "r²SCAN", "program": "our DFT code", "energy_above_hull_meV_per_atom": 0, "magnetic_order_without_4f_moments": "none"}, "notes_on_the_results": {"notes": ["In 10²¹ V/m², Vzz comes out as +18.2 (asymmetry 0.74) at Pr1 and +13.0 (asymmetry 0.31) at Pr2. That isn't given as a value, since the 4f electrons are frozen as a round shell, which leaves out their own gradient.", "By Löwdin's projections, O1's p orbital along the axis of Vzz holds 1.63 electrons, and the two across it 1.74 each on average; O2's p orbital along the axis of Vzz holds 1.64 electrons, and the two across it 1.73 each on average. These counts move charge from anions to cations, so they compare only between sites with like neighbours, and to about 0.03 electron. In our tests an imbalance of under 0.2 electron followed the gradient poorly."]}, "run_times": {"this_property": ["Our DFT code, r²SCAN single point with electric field gradients (32 atoms, 90 k-points): 16 s on 16 vCPUs (AMD EPYC).", "Our DFT code, r²SCAN single point (32 atoms, 90 k-points): 23 s on 16 vCPUs (AMD EPYC).", "Together these used 10 vCPU-minutes."]}}